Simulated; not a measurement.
{"fragment": "HCOOH", "formula": "CH2O2", "covered_by": "CO*, 10 in the cell, or 9.8 a nm²", "face": "Ru(0001)", "about": "Part of a network of reactions for the thermal atomic layer deposition of Ru on itself. The slab was cut from the crystal at rev-vdW-DF2's lattice (a = 2.711, c = 4.276 Å), and is 6.4 Å thick, with its lowest 50% of atoms held. In rev-vdW-DF2's tests of this slab with Cl, CO and an adatom, a finer k-mesh than the energies' moved an energy of adsorption by up to 0.01 eV (0.5%), a wider cell (where the site was the same) by 0.01 eV (0.6%), and more held layers by 0.07 eV (3.3%), where the percentages are of those energies' mean size.", "method": "Plane-wave PAW DFT in our DFT code. rev-vdW-DF2 made the structures and vibrations, from starts that learned potentials proposed, and r²SCAN+rVV10, optB88-vdW and RPBE are single points on those structures. optB88-vdW is close kin to rev-vdW-DF2, so their agreement shows little. RPBE has no dispersion, so it binds large fragments too weakly, to the slab and to each other. A star marks what is adsorbed. Energies are electronic, with no zero-point energy unless they say so. PET-MAD ran with D3 dispersion. The slab is Ru64, with its lowest 32 atoms held, in a cell of 1.02 nm² by 25 Å, with a dipole correction. Its k-mesh is 2×2 shifted for structures and 3×3 shifted for energies, which are extrapolated from a Gaussian smearing of 0.2 eV. Each energy had a search for lower electronic states. rev-vdW-DF2's also tested for a magnet, and the other methods have spin only where it found one. In a bond or a structure the slab's atoms are marked (s) and the layer's (l), and z is from the slab's highest atom under the layer alone. Atoms count as bonded within 1.22 times the sum of their covalent radii plus 0.1 Å, and hollows of different stacking aren't told apart. Wavenumbers are with the slab held still, so by the reduced mass the stretch of a bond to one of its atoms is too low, by up to about half where that atom is much the lighter. The layer is held still too, so the stretch of a heavy atom's bond to one of its light atoms can be several times too low. The layer's copies are spectators, and whatever the equation names is added to them. Every structure has that same count, which stay whole on the slab but are arranged anew, and its energy is taken against the layer alone, as its own search arranged it, which needn't be the lowest way. What is added can squeeze the spectators into the rest of a small cell, which can cost more than on a wide face at this coverage. Only a metal atom that is added, bare or in a complex, may bond to spectators, and not if one of its ligands is their like. Any other bond to one counts as another species, and so as another step. Whether such a layer would form, or last at a process's temperature, isn't tested here.", "the_layer_alone_in_rev-vdW-DF2": {"copies_by_their_bonds": {"C to 3 Ru": 7, "C to 1 Ru": 3}}, "known_errors": ["Against 9 binding energies of H, O and small molecules on Ru, Rh and Ir, derived from measurements, the mean absolute error was 0.33 eV (29% of the mean size) in rev-vdW-DF2, 0.49 (43%) in r²SCAN+rVV10, 0.33 (29%) in optB88-vdW and 0.29 (25%) in RPBE. In rev-vdW-DF2, all of them were too strong. RPBE's error is mostly that of NH₃ and two alkanes, which it binds too weakly or not at all. In rev-vdW-DF2, 7 differences between them of over 0.2 eV (0.61 on average) were 25% off, and 100% had the right sign. So rev-vdW-DF2 missed our pass mark (0.2 eV and 25%, with differences under 50% off and 85% right in sign). Trends between faces are barely tested. No measured case had a halogen, a precursor or a large ligand, or was on Mo or a compound.", "That check is of clean faces. Among spectators only two values were checked, water's binding among O on Ru and CO's barrier to burning among O on Rh (with 0.44 of a layer, against the measured 0.5), and the mean absolute error was 0.18 eV (20% of the mean size) in rev-vdW-DF2, 0.33 (37%) in r²SCAN+rVV10, 0.18 (21%) in optB88-vdW and 0.27 (30%) in RPBE. These are too few for a pass.", "A lower arrangement may exist. A fragment that is no step's reactant has seldom had such a start.", "Of 161 random states and tops on covered faces, a search twice as long from another seed found one lower by over 0.1 eV for 29 (18%), by 1.12 eV at most, and only a higher one for 25. It found one for 1 of the 2 that had none.", "In 14 random cases with no spin in the narrower cells, VASP's r²SCAN+rVV10 gave the saddles' heights over their two ends within 0.008 eV of this program's on average (1.0% of their mean size), and 0.04 eV at worst."], "search": "The learned potential PET-MAD relaxed 72 starts, and then 32 changes to the lowest. Another learned potential relaxed the lowest again. DFT relaxed 5 of the proposed structures.", "reaction": "HCOOH(g) → HCOOH*", "its_energy_eV": {"covered": {"rev-vdW-DF2": -1.2, "r²SCAN+rVV10": -1.41, "optB88-vdW": -1.27, "RPBE": -0.09, "range": "1.32 eV, 133% of their mean size (0.21 eV without RPBE)", "signs": "agree"}, "clean": {"rev-vdW-DF2": -0.84, "r²SCAN+rVV10": -1.02, "optB88-vdW": -0.86, "RPBE": -0.19}}, "rise_from_the_clean_face_eV": {"rev-vdW-DF2": -0.36, "r²SCAN+rVV10": -0.39, "optB88-vdW": -0.41, "RPBE": 0.1, "range": "0.51 eV, 162% of their mean size (0.05 eV without RPBE)", "signs": "differ, but only by RPBE's"}, "in_rev-vdW-DF2": {"bonded": "O to 1 Ru", "bonded_on_the_clean_face": "O to 1 Ru", "bonds_to_the_slab_Å": {"O1–Ru(s)": [2.17]}, "own_bonds_Å": {"O1–C2": 1.24, "C2–H3": 1.1, "C2–O4": 1.31, "O4–H5": 1.0}, "bader_charge_e": 0.08, "bader_charges_e": {"O1": -1.19, "C2": 1.57, "H3": 0.15, "O4": -1.08, "H5": 0.62}, "work_function_eV": {"the_layer_alone": 6.91, "with_it": 6.43}, "wavenumbers_cm-1": "81 119 125 142 179 195 639 783 1011 1203 1346 1370 1623 3041 3297", "to_the_nearest_spectators_Å": ["H5–O(l) 1.87", "H3–O(l) 2.26", "O1–C(l) 2.98"], "structure_Å": "O1 0.00 0.00 2.07; C2 -0.19 0.12 3.28; H3 -1.07 0.64 3.70; O4 0.62 -0.35 4.19; H5 1.39 -0.81 3.74; Ru(s) -0.11 0.07 -0.10; O(l) 2.65 -1.53 2.57; O(l) -2.82 1.63 2.68; C(l) -0.11 -2.92 1.50"}, "run_times": ["a search for a fragment's layers with the learned potential PET-MAD (104 atoms): 2,716 s on 16 vCPUs (AMD EPYC).", "anneals by molecular dynamics, and relaxations with a learned potential, and not DFT (84 atoms): 67 s on one shared H100.", "relaxations with a learned potential, and not DFT, 2 runs (84 to 89 atoms): 2 s each on one shared H100.", "rev-vdW-DF2 relaxation of a slab in our DFT code, 9 runs (84 to 89 atoms): 60 to 377 s each on 16 vCPUs (AMD EPYC, Intel Xeon).", "rev-vdW-DF2 single point on a slab in our DFT code, with a search for lower electronic states, 4 runs (84 to 89 atoms): 28 to 800 s each on 16 vCPUs (AMD EPYC, Intel Xeon).", "a search for a fragment's poses with the learned potential PET-MAD (69 atoms): 489 s on 16 vCPUs (AMD EPYC).", "a search for a fragment's poses among spectators with the learned potential PET-MAD (89 atoms): 754 s on 16 vCPUs (Intel Xeon).", "r²SCAN+rVV10 single point on a slab in our DFT code, with a search for lower electronic states, 2 runs (84 to 89 atoms): 243 to 264 s each on 16 vCPUs (Intel Xeon).", "optB88-vdW single point on a slab in our DFT code, with a search for lower electronic states, 2 runs (84 to 89 atoms): 127 to 328 s each on 16 vCPUs (Intel Xeon).", "RPBE single point on a slab in our DFT code, with a search for lower electronic states, 2 runs (84 to 89 atoms): 48 to 64 s each on 16 vCPUs (AMD EPYC).", "rev-vdW-DF2 force constants of an adsorbate by finite differences in our DFT code (89 atoms): 776 s on 16 vCPUs (Intel Xeon)."]}